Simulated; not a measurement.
{"material": "amorphous SiO₂/largely crystalline HfO₂ with an oxide layer of 75% Na and 25% Li", "family": "dipole layers between amorphous silica and largely crystalline hafnia", "design": {"dopant": "Li", "codopant": "Na", "share": 75}, "added_cations_1e14_per_cm2": {"Li": 1.81, "Na": 5.44}, "method": "Learned potentials made this structure. NEP89 quenched the two films, and PET-MAD relaxed them, and then, with every mass set to 25 u, melted the middle of the stack at 5000 K, held it at 3200 K for 4.5 ps, cooled it to 1400 K in 9 ps and then to 100 K, and relaxed it. r²SCAN at 500 eV (PAW, Γ point, dipole correction) then relaxed it for up to 12 steps, towards 0.12 eV/Å. Atoms tagged 0 stayed where the potentials put them, and those tagged 2 moved as one body. The undoped stacks' and crystalline oxides' values were calculated beforehand in the DFT code, with the same PAW files. A threshold shift is the vacuum step of a blank, which is the same stack with a layer of HfO₂, less this stack's.", "check_against_measurements": "This method missed its check: for six elements, differences between mean shifts were 0.32 V off, where 0.25 was allowed and predicting no change gives 0.44. That supports a large change's direction, and not its size. The other quantities are unchecked. No measured shift was compared for Li. No measured shift was compared for Na.", "limits": "There is no silicon channel, gate metal or fixed charge, and the layer was put at the interface by hand. The potentials have no explicit long-range electrostatics. PET-MAD's energies favour large dipoles more than r²SCAN's do, so it probably exaggerates differences between layers. The slab's free faces can set its gap. The melt's height is fixed by an assumed volume for each oxide, which the added thickness mostly repeats.", "note": "This is one small glass. Its step scatters from glass to glass by 0.6 to 1.2 V, depending on the layer, so only the mean of many is a prediction. A state's shares are as the DFT code divides it among the atoms, and another division would give other shares.", "zero_of_the_shifts": "The blank only adds HfO₂ to HfO₂, which should shift nothing, yet its vacuum step lies 0.26 ± 0.05 V from that of the stack with no layer, for an unknown cause. So the zero of these shifts is unsure by about that much, and those from the blank were mostly more negative than the measured ones.", "threshold_shift_of_all_cells_V": {"mean": -1.454, "standard_error": 0.088, "cells": 125, "mean_from_the_stack_with_no_layer": -1.189}, "r2SCAN": {"vacuum_step_hafnia_less_silica_eV": 0.467, "slab_gap_eV": 3.692, "highest_filled_state_shares": {"Si": 0.0, "O": 0.94, "Hf": 0.05, "Na": 0.01, "Li": 0.0}, "lowest_empty_state_shares": {"Si": 0.22, "O": 0.67, "Hf": 0.01, "Na": 0.06, "Li": 0.04}, "threshold_shift_V": -1.975, "largest_force_left_eV_per_angstrom": 0.086, "dopants": {"Li": {"effective_coordination_number": 2.35, "oxygen_bond_angstrom": 1.894, "share_of_its_oxygens_on_Si": 0.4, "share_of_its_oxygens_on_Hf": 0.6}, "Na": {"effective_coordination_number": 4.44, "oxygen_bond_angstrom": 2.407, "share_of_its_oxygens_on_Si": 0.6, "share_of_its_oxygens_on_Hf": 0.43}}, "Si_O_Si_bridges": 42, "oxygens_on_one_Si": 12, "O_O_bonds": 0}, "structure_from_the_learned_potentials": {"cell_angstrom": [10.5, 10.5, 28.0], "elements": "Si O O O O O O Si O Si O O Si O Si Si O O O O O O O Si O Si Si Si O Si O O Si O Si O O O Si Si O O O O O O Si Si O O O O O O Si Si O O O O O Si Si O O O O Si O Si O Si O Hf Hf O Hf Hf Hf O O Hf Hf O O Hf Hf O Hf O O O O O O O Hf O Hf Hf O O O Hf O O O O O O Hf O O Hf O O O Hf O O O Hf O O O Hf O Hf O O O O O O O Hf Hf O Hf Hf O O O O Na Na Na Na Na Li O O Na O O Li", "tags": "000101010101000101100110101010011100000101101001111000110010110010111110122221212221221211212122211112212211221111111222222112211121212112212111111111111111", "positions_angstrom": [[4.192, 7.309, 6.337], [10.113, 2.678, 7.013], [5.676, 0.878, 5.215], [3.381, 4.929, 12.019], [7.445, 2.252, 6.721], [4.449, 7.132, 12.685], [2.158, 2.069, 6.492], [4.01, 7.454, 14.266], [2.629, 6.923, 6.11], [2.853, 3.47, 12.412], [1.363, 6.406, 8.438], [2.611, 7.023, 10.676], [7.486, 5.762, 8.672], [6.693, 7.176, 8.559], [5.198, 10.013, 6.034], [9.508, 0.063, 9.335], [8.448, 8.192, 6.471], [7.725, 5.039, 10.088], [3.47, 0.184, 14.132], [10.499, 6.681, 6.07], [5.989, 3.708, 5.347], [3.048, 2.632, 10.998], [0.166, 7.639, 10.709], [3.377, 1.341, 7.288], [8.45, 6.855, 11.789], [1.363, 6.176, 6.81], [0.214, 0.53, 11.84], [5.959, 2.256, 6.098], [2.577, 8.224, 14.028], [1.162, 3.162, 7.174], [6.44, 9.789, 7.056], [6.648, 5.184, 12.648], [1.192, 6.54, 10.055], [0.38, 10.348, 8.642], [8.837, 1.728, 7.318], [5.156, 6.067, 5.978], [8.263, 9.516, 8.874], [6.666, 4.734, 7.718], [5.213, 7.354, 9.175], [0.234, 4.773, 12.182], [4.788, 8.552, 5.431], [4.627, 3.348, 16.483], [4.895, 6.062, 10.133], [4.737, 2.256, 7.198], [9.705, 8.621, 13.225], [1.644, 3.34, 8.729], [6.424, 5.077, 6.124], [6.081, 9.259, 15.831], [7.489, 9.726, 15.134], [3.552, 2.929, 13.709], [1.241, 3.683, 12.768], [8.926, 6.031, 7.988], [8.643, 1.626, 8.926], [3.774, 10.405, 6.704], [2.194, 9.816, 13.806], [7.879, 5.296, 11.729], [4.245, 7.67, 7.935], [7.83, 5.786, 5.623], [5.207, 8.656, 10.096], [1.404, 4.589, 6.487], [9.188, 4.289, 12.052], [9.915, 7.457, 12.182], [8.938, 6.659, 6.478], [8.978, 0.225, 6.706], [9.516, 10.351, 10.936], [2.813, 1.052, 8.785], [0.684, 5.092, 10.619], [2.064, 2.135, 9.821], [1.538, 10.142, 12.296], [3.896, 6.294, 11.411], [0.246, 6.214, 12.951], [8.029, 9.513, 7.263], [1.018, 10.083, 14.91], [9.525, 1.611, 22.358], [4.278, 9.444, 21.257], [0.779, 8.005, 22.781], [6.026, 1.609, 22.359], [0.769, 3.231, 17.23], [9.525, 6.86, 22.357], [7.85, 4.151, 19.17], [2.527, 8.327, 20.965], [7.775, 9.447, 21.26], [2.527, 6.857, 22.354], [3.961, 6.815, 18.364], [0.773, 5.564, 22.724], [0.776, 4.193, 21.255], [9.517, 5.315, 18.572], [7.771, 5.567, 22.73], [3.91, 5.075, 17.183], [0.788, 9.426, 19.108], [7.778, 2.759, 22.784], [5.465, 0.166, 16.444], [6.027, 3.079, 20.969], [2.461, 9.103, 17.095], [7.778, 8.008, 22.785], [4.276, 8.005, 22.783], [7.775, 4.197, 21.258], [4.354, 4.187, 19.039], [9.494, 8.528, 18.518], [4.146, 1.764, 15.223], [7.394, 1.399, 18.065], [2.527, 3.077, 20.963], [4.274, 2.756, 22.783], [1.087, 0.043, 16.998], [7.772, 0.318, 22.733], [9.514, 0.358, 20.773], [6.023, 1.857, 14.584], [6.026, 5.484, 17.511], [0.779, 2.755, 22.782], [2.522, 0.353, 20.772], [2.51, 8.111, 18.726], [7.208, 3.425, 16.485], [3.869, 6.248, 15.298], [5.916, 0.038, 18.604], [9.92, 0.968, 13.138], [9.839, 9.334, 16.724], [2.063, 4.648, 16.743], [0.777, 9.443, 21.256], [9.525, 8.332, 20.969], [6.022, 0.356, 20.773], [0.773, 0.314, 22.726], [4.276, 4.194, 21.256], [2.523, 5.603, 20.771], [9.339, 1.333, 15.671], [4.258, 9.307, 19.184], [6.027, 6.857, 22.357], [6.02, 5.606, 20.771], [6.103, 6.981, 18.653], [5.254, 8.445, 14.695], [7.747, 9.463, 19.187], [4.277, 0.314, 22.728], [2.226, 1.674, 16.449], [6.028, 8.33, 20.969], [0.317, 1.478, 18.174], [9.514, 5.607, 20.772], [6.17, 3.334, 18.229], [7.404, 1.6, 16.011], [9.526, 3.081, 20.969], [2.527, 1.608, 22.356], [9.481, 10.145, 14.644], [4.276, 5.563, 22.727], [8.184, 6.923, 18.564], [0.378, 6.971, 18.416], [9.804, 4.458, 16.82], [1.253, 6.361, 15.425], [6.582, 7.884, 12.721], [6.068, 4.239, 14.577], [9.582, 3.46, 9.84], [2.866, 1.868, 19.082], [9.236, 1.519, 19.211], [0.599, 4.079, 19.079], [4.974, 1.694, 18.668], [2.457, 9.308, 9.237], [0.758, 1.663, 10.704], [6.202, 8.43, 17.227], [6.523, 9.737, 9.659]]}, "structure_after_r2SCAN": {"cell_angstrom": [10.5, 10.5, 28.0], "elements": "Si O O O O O O Si O Si O O Si O Si Si O O O O O O O Si O Si Si Si O Si O O Si O Si O O O Si Si O O O O O O Si Si O O O O O O Si Si O O O O O Si Si O O O O Si O Si O Si O Hf Hf O Hf Hf Hf O O Hf Hf O O Hf Hf O Hf O O O O O O O Hf O Hf Hf O O O Hf O O O O O O Hf O O Hf O O O Hf O O O Hf O O O Hf O Hf O O O O O O O Hf Hf O Hf Hf O O O O Na Na Na Na Na Li O O Na O O Li", "tags": "000101010101000101100110101010011100000101101001111000110010110010111110122221212221221211212122211112212211221111111222222112211121212112212111111111111111", "positions_angstrom": [[4.192, 7.309, 6.337], [10.113, 2.678, 7.013], [5.676, 0.878, 5.215], [3.237, 5.007, 11.866], [7.445, 2.252, 6.721], [4.41, 7.207, 12.551], [2.158, 2.069, 6.492], [3.988, 7.666, 14.083], [2.629, 6.923, 6.11], [2.792, 3.555, 12.352], [1.363, 6.406, 8.438], [2.577, 7.128, 10.605], [7.486, 5.762, 8.672], [6.693, 7.176, 8.559], [5.198, 10.013, 6.034], [9.497, 0.075, 9.309], [8.448, 8.192, 6.471], [7.743, 5.067, 10.092], [3.482, 0.438, 13.875], [10.499, 6.681, 6.07], [5.989, 3.708, 5.347], [3.007, 2.623, 11.002], [0.154, 7.734, 10.647], [3.377, 1.341, 7.288], [8.462, 6.961, 11.749], [1.363, 6.176, 6.81], [0.176, 0.636, 11.735], [5.959, 2.256, 6.098], [2.588, 8.457, 13.813], [1.162, 3.162, 7.174], [6.44, 9.789, 7.056], [6.557, 5.379, 12.534], [1.154, 6.593, 10.031], [0.377, 10.352, 8.637], [8.837, 1.728, 7.318], [5.156, 6.067, 5.978], [8.263, 9.516, 8.874], [6.666, 4.734, 7.718], [5.213, 7.354, 9.175], [0.194, 4.874, 12.192], [4.788, 8.552, 5.431], [4.678, 3.614, 16.235], [4.838, 6.045, 10.063], [4.737, 2.256, 7.198], [9.75, 8.772, 13.142], [1.644, 3.34, 8.729], [6.424, 5.077, 6.124], [6.065, 9.492, 15.581], [7.476, 9.988, 14.912], [3.571, 3.155, 13.637], [1.181, 3.738, 12.723], [8.926, 6.031, 7.988], [8.643, 1.626, 8.926], [3.774, 10.405, 6.704], [2.215, 10.039, 13.628], [7.864, 5.414, 11.719], [4.245, 7.67, 7.935], [7.83, 5.786, 5.623], [5.247, 8.632, 10.131], [1.404, 4.589, 6.487], [9.138, 4.408, 12.122], [9.925, 7.572, 12.136], [8.938, 6.659, 6.478], [8.978, 0.225, 6.706], [9.481, 10.385, 10.901], [2.813, 1.052, 8.785], [0.61, 5.168, 10.612], [2.053, 2.154, 9.795], [1.537, 10.279, 12.102], [3.841, 6.35, 11.32], [0.252, 6.337, 12.916], [8.029, 9.513, 7.263], [1.032, 10.34, 14.695], [9.537, 1.973, 22.021], [4.289, 9.806, 20.92], [0.79, 8.367, 22.444], [6.038, 1.971, 22.021], [0.695, 3.466, 16.881], [9.537, 7.222, 22.02], [7.845, 4.485, 18.834], [2.539, 8.69, 20.627], [7.787, 9.809, 20.923], [2.539, 7.219, 22.017], [3.973, 7.08, 18.077], [0.785, 5.927, 22.386], [0.788, 4.556, 20.918], [9.514, 5.617, 18.22], [7.783, 5.929, 22.393], [3.88, 5.33, 16.909], [0.817, 9.713, 18.774], [7.789, 3.121, 22.447], [5.364, 0.359, 16.161], [6.038, 3.442, 20.632], [2.502, 9.36, 16.775], [7.789, 8.371, 22.448], [4.288, 8.368, 22.446], [7.787, 4.559, 20.921], [4.38, 4.481, 18.752], [9.487, 8.805, 18.255], [4.191, 1.937, 15.092], [7.389, 1.702, 17.712], [2.538, 3.439, 20.626], [4.286, 3.118, 22.446], [1.114, 0.306, 16.78], [7.783, 0.68, 22.396], [9.526, 0.72, 20.436], [6.047, 2.083, 14.347], [6.014, 5.752, 17.165], [0.791, 3.118, 22.445], [2.534, 0.715, 20.435], [2.572, 8.423, 18.43], [7.292, 3.759, 16.167], [3.844, 6.483, 15.12], [5.922, 0.311, 18.284], [9.898, 1.168, 12.989], [9.842, 9.593, 16.461], [2.074, 4.8, 16.454], [0.789, 9.806, 20.919], [9.537, 8.694, 20.632], [6.033, 0.719, 20.436], [0.785, 0.677, 22.388], [4.288, 4.557, 20.919], [2.535, 5.965, 20.434], [9.451, 1.614, 15.462], [4.254, 9.629, 18.856], [6.038, 7.22, 22.02], [6.032, 5.968, 20.434], [6.099, 7.181, 18.372], [5.265, 8.645, 14.442], [7.792, 9.832, 18.85], [4.289, 0.677, 22.391], [2.266, 1.905, 16.23], [6.039, 8.692, 20.632], [0.306, 1.76, 17.907], [9.526, 5.969, 20.435], [6.177, 3.616, 17.906], [7.503, 1.956, 15.705], [9.538, 3.444, 20.632], [2.538, 1.97, 22.018], [9.475, 10.342, 14.502], [4.288, 5.926, 22.39], [8.172, 7.228, 18.274], [0.358, 7.253, 18.017], [9.841, 4.836, 16.435], [0.931, 6.584, 15.515], [6.509, 7.984, 12.47], [5.946, 4.481, 14.416], [9.478, 3.398, 10.006], [2.896, 2.303, 18.73], [9.184, 1.779, 18.856], [0.555, 4.366, 18.72], [4.98, 1.969, 18.303], [2.342, 9.414, 9.713], [0.68, 1.754, 10.593], [6.206, 8.698, 16.986], [6.528, 9.787, 9.725]]}, "run_times": ["melt and quench of 2 cells with the learned potential PET-MAD, 64 runs (156 atoms): 2,071 to 7,393 s each on 4 vCPUs (AMD EPYC, Intel Xeon).", "r²SCAN relaxation, 126 runs (156 atoms): 105 to 1,042 s each on 16 vCPUs (AMD EPYC, Intel Xeon).", "HSE06 single point, 4 runs (156 atoms): 309 to 415 s each on 16 vCPUs (AMD EPYC)."]}